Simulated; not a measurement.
{"material": "amorphous SiO₂/largely crystalline HfO₂ with an oxide layer of 75% Al and 25% Zr", "family": "dipole layers between amorphous silica and largely crystalline hafnia", "design": {"dopant": "Al", "codopant": "Zr", "share": 25}, "added_cations_1e14_per_cm2": {"Al": 5.44, "Zr": 1.81}, "method": "Learned potentials made this structure. NEP89 quenched the two films, and PET-MAD relaxed them, and then, with every mass set to 25 u, melted the middle of the stack at 5000 K, held it at 3200 K for 4.5 ps, cooled it to 1400 K in 9 ps and then to 100 K, and relaxed it. r²SCAN at 500 eV (PAW, Γ point, dipole correction) then relaxed it for up to 12 steps, towards 0.12 eV/Å. Atoms tagged 0 stayed where the potentials put them, and those tagged 2 moved as one body. The undoped stacks' and crystalline oxides' values were calculated beforehand in the DFT code, with the same PAW files. A threshold shift is the vacuum step of a blank, which is the same stack with a layer of HfO₂, less this stack's.", "check_against_measurements": "This method missed its check: for six elements, differences between mean shifts were 0.32 V off, where 0.25 was allowed and predicting no change gives 0.44. That supports a large change's direction, and not its size. The other quantities are unchecked. Measured with Al alone, in other stacks: +40 mV for each 10¹⁴/cm² (Suarez-Segovia et al., IEEE Electron Device Letters), and +0.12 V for 0.56 nm of its oxide (Zheng et al., IEEE Transactions on Electron Devices, 2022). No measured shift was compared for Zr.", "limits": "There is no silicon channel, gate metal or fixed charge, and the layer was put at the interface by hand. The potentials have no explicit long-range electrostatics. PET-MAD's energies favour large dipoles more than r²SCAN's do, so it probably exaggerates differences between layers. The slab's free faces can set its gap. The melt's height is fixed by an assumed volume for each oxide, which the added thickness mostly repeats.", "note": "This is one small glass. Its step scatters from glass to glass by 0.6 to 1.2 V, depending on the layer, so only the mean of many is a prediction. A state's shares are as the DFT code divides it among the atoms, and another division would give other shares.", "zero_of_the_shifts": "The blank only adds HfO₂ to HfO₂, which should shift nothing, yet its vacuum step lies 0.26 ± 0.05 V from that of the stack with no layer, for an unknown cause. So the zero of these shifts is unsure by about that much, and those from the blank were mostly more negative than the measured ones.", "threshold_shift_of_all_cells_V": {"mean": 0.137, "standard_error": 0.077, "cells": 126, "mean_from_the_stack_with_no_layer": 0.397}, "r2SCAN": {"vacuum_step_hafnia_less_silica_eV": -1.628, "slab_gap_eV": 3.994, "highest_filled_state_shares": {"O": 0.95, "Si": 0.0, "Hf": 0.02, "Zr": 0.0, "Al": 0.02}, "lowest_empty_state_shares": {"O": 0.41, "Si": 0.0, "Hf": 0.56, "Zr": 0.02, "Al": 0.0}, "threshold_shift_V": 0.239, "largest_force_left_eV_per_angstrom": 0.062, "dopants": {"Al": {"effective_coordination_number": 4.11, "oxygen_bond_angstrom": 1.79, "share_of_its_oxygens_on_Si": 0.35, "share_of_its_oxygens_on_Hf": 0.74}, "Zr": {"effective_coordination_number": 4.49, "oxygen_bond_angstrom": 2.039, "share_of_its_oxygens_on_Si": 0.3, "share_of_its_oxygens_on_Hf": 0.7}}, "Si_O_Si_bridges": 42, "oxygens_on_one_Si": 12, "O_O_bonds": 0}, "structure_from_the_learned_potentials": {"cell_angstrom": [10.5, 10.5, 28.0], "elements": "O O O Si O O Si Si O O O O O O Si O O Si Si O O O Si O O Si Si Si Si O O O Si Si O O O O O O O O O Si O Si O O O O O O Si Si Si O Si O Si O Si O O Si O Si Si O O O O O O O Hf O O O Hf O O O Hf O O O O Hf Hf Hf O Hf Hf Hf O Hf Hf O Hf O Hf Hf O O O Hf Hf O O O O O Hf O O O Hf O O O Hf Hf O Hf O Hf Hf O O O O O O O O O Hf O O O O O O O O Zr O Al O Al O Zr O O Al Al O O O O O O Al Al O", "tags": "001010111011001110000110000011110101011110001100110011000111111100001100212122211211121222112121112111212212211112122212222121111112221122221212111111111111111111111", "positions_angstrom": [[1.993, 1.491, 8.668], [4.124, 2.274, 7.271], [2.497, 5.119, 10.975], [9.264, 4.665, 5.747], [1.629, 8.509, 12.458], [5.684, 2.677, 5.24], [6.143, 10.3, 8.583], [5.085, 2.084, 10.2], [9.553, 1.278, 10.963], [8.797, 4.752, 7.301], [8.26, 5.512, 14.392], [0.612, 5.689, 9.34], [2.145, 7.383, 7.731], [10.11, 0.345, 8.423], [6.384, 4.659, 10.784], [1.138, 10.462, 10.705], [3.838, 2.992, 9.59], [0.971, 0.713, 7.66], [4.201, 2.12, 5.665], [4.209, 0.537, 5.303], [8.827, 8.846, 5.756], [4.576, 0.883, 11.176], [10.135, 0.038, 10.067], [0.707, 1.694, 6.378], [6.186, 9.282, 5.736], [2.077, 8.446, 6.498], [9.853, 7.606, 6.066], [4.667, 9.713, 6.124], [6.361, 8.947, 13.528], [3.428, 9.082, 10.595], [7.642, 5.26, 11.566], [6.702, 4.7, 9.121], [0.854, 7.152, 8.696], [9.519, 2.911, 10.898], [7.365, 2.613, 7.37], [6.008, 1.334, 9.084], [4.688, 10.034, 7.712], [5.008, 9.217, 12.64], [0.049, 5.47, 12.03], [1.065, 8.112, 9.933], [2.986, 6.033, 13.346], [10.065, 7.369, 7.692], [2.804, 2.816, 5.092], [7.881, 3.848, 8.288], [9.265, 9.271, 10.568], [8.96, 8.942, 12.161], [1.689, 9.894, 7.103], [1.978, 3.761, 7.369], [0.543, 3.394, 10.61], [5.021, 5.357, 11.452], [3.549, 8.567, 5.823], [7.71, 10.076, 7.76], [3.587, 5.024, 12.15], [0.906, 4.983, 10.777], [2.926, 2.761, 8.238], [8.186, 3.61, 5.074], [1.425, 3.113, 5.984], [5.934, 9.43, 9.954], [7.082, 6.394, 15.229], [6.355, 7.406, 14.172], [4.8, 9.76, 11.114], [9.726, 10.051, 13.065], [7.384, 9.171, 12.31], [1.871, 9.03, 10.974], [9.304, 6.249, 5.33], [7.235, 2.443, 5.748], [7.643, 9.903, 6.149], [7.726, 0.898, 5.457], [8.707, 3.266, 9.562], [6.053, 3.073, 11.028], [0.268, 4.088, 5.413], [0.856, 7.983, 5.515], [8.339, 4.969, 22.874], [9.461, 8.635, 19.163], [1.795, 3.216, 22.498], [1.107, 3.003, 17.558], [8.337, 1.47, 22.87], [0.323, 10.218, 21.113], [9.71, 8.467, 21.399], [4.193, 1.371, 19.189], [8.791, 1.573, 14.792], [0.321, 3.219, 21.111], [0.042, 8.662, 17.281], [7.197, 7.264, 16.641], [9.443, 4.938, 19.285], [3.046, 10.224, 20.915], [4.226, 8.475, 19.229], [1.795, 10.218, 22.5], [1.796, 6.716, 22.494], [7.046, 6.717, 22.502], [9.831, 6.735, 17.265], [0.324, 4.779, 16.719], [4.462, 8.469, 21.396], [2.76, 10.2, 18.874], [3.09, 8.469, 22.866], [7.989, 10.283, 18.802], [8.268, 6.628, 18.676], [4.432, 6.601, 17.293], [7.042, 3.217, 22.499], [0.827, 8.894, 15.458], [8.065, 3.428, 18.702], [7.696, 3.38, 14.969], [0.647, 1.468, 22.926], [6.519, 10.196, 17.273], [3.09, 4.967, 22.864], [9.709, 1.468, 21.399], [1.969, 7.753, 14.231], [5.898, 8.471, 22.926], [5.571, 3.216, 21.108], [6.911, 2.026, 16.314], [9.487, 1.43, 19.108], [0.794, 3.926, 14.973], [5.543, 8.412, 17.578], [3.048, 6.719, 20.91], [3.991, 10.127, 17.259], [5.574, 6.719, 21.112], [4.457, 1.467, 21.399], [0.648, 4.97, 22.924], [9.178, 3.116, 12.5], [8.297, 10.218, 20.915], [7.045, 10.218, 22.498], [9.707, 4.968, 21.399], [8.34, 8.468, 22.872], [2.836, 3.315, 18.824], [0.649, 8.465, 22.925], [2.999, 6.668, 18.81], [5.266, 1.414, 17.415], [6.975, 5.063, 18.578], [1.566, 6.202, 15.535], [4.525, 3.353, 17.597], [1.732, 8.331, 18.454], [8.296, 6.718, 20.916], [0.324, 6.717, 21.104], [5.897, 4.967, 22.923], [6.932, 8.341, 18.969], [1.824, 5.196, 18.172], [4.46, 4.967, 21.394], [5.896, 1.467, 22.925], [3.043, 3.213, 20.911], [3.088, 1.469, 22.874], [3.996, 4.977, 19.403], [8.293, 3.221, 20.914], [8.934, 3.819, 16.838], [5.576, 10.219, 21.106], [6.748, 9.95, 14.718], [10.18, 1.386, 13.361], [3.746, 4.348, 15.428], [0.501, 1.518, 18.22], [1.257, 0.133, 17.351], [8.927, 5.817, 12.618], [6.323, 5.039, 15.796], [2.522, 0.096, 15.52], [4.048, 1.555, 15.48], [6.933, 1.64, 18.856], [2.271, 4.822, 14.564], [4.813, 4.912, 16.731], [1.427, 1.074, 14.22], [6.082, 3.065, 14.005], [3.419, 3.63, 13.033], [9.242, 7.509, 12.755], [1.776, 1.461, 19.41], [8.994, 10.137, 16.97], [7.734, 0.405, 15.805], [4.393, 2.975, 14.402], [3.368, 8.954, 14.843]]}, "structure_after_r2SCAN": {"cell_angstrom": [10.5, 10.5, 28.0], "elements": "O O O Si O O Si Si O O O O O O Si O O Si Si O O O Si O O Si Si Si Si O O O Si Si O O O O O O O O O Si O Si O O O O O O Si Si Si O Si O Si O Si O O Si O Si Si O O O O O O O Hf O O O Hf O O O Hf O O O O Hf Hf Hf O Hf Hf Hf O Hf Hf O Hf O Hf Hf O O O Hf Hf O O O O O Hf O O O Hf O O O Hf Hf O Hf O Hf Hf O O O O O O O O O Hf O O O O O O O O Zr O Al O Al O Zr O O Al Al O O O O O O Al Al O", "tags": "001010111011001110000110000011110101011110001100110011000111111100001100212122211211121222112121112111212212211112122212222121111112221122221212111111111111111111111", "positions_angstrom": [[1.993, 1.491, 8.668], [4.124, 2.274, 7.271], [2.552, 5.115, 10.728], [9.264, 4.665, 5.747], [1.78, 8.601, 12.378], [5.684, 2.677, 5.24], [6.158, 10.304, 8.546], [5.118, 2.103, 10.161], [9.553, 1.317, 10.947], [8.797, 4.752, 7.301], [8.429, 5.564, 14.182], [0.566, 5.678, 9.284], [2.145, 7.383, 7.731], [10.11, 0.345, 8.423], [6.449, 4.699, 10.675], [1.124, 10.505, 10.676], [3.849, 2.991, 9.582], [0.971, 0.713, 7.66], [4.201, 2.12, 5.665], [4.209, 0.537, 5.303], [8.827, 8.846, 5.756], [4.644, 0.907, 11.166], [10.127, 0.075, 10.037], [0.707, 1.694, 6.378], [6.186, 9.282, 5.736], [2.077, 8.446, 6.498], [9.853, 7.606, 6.066], [4.667, 9.713, 6.124], [6.378, 8.912, 13.35], [3.434, 9.192, 10.411], [7.732, 5.284, 11.432], [6.718, 4.746, 9.031], [0.854, 7.152, 8.696], [9.499, 2.952, 10.886], [7.365, 2.613, 7.37], [6.02, 1.336, 9.049], [4.688, 10.034, 7.712], [5.011, 9.152, 12.487], [0.179, 5.478, 11.977], [1.061, 8.11, 9.935], [3.078, 6.052, 13.065], [10.065, 7.369, 7.692], [2.804, 2.816, 5.092], [7.881, 3.848, 8.288], [9.254, 9.303, 10.453], [8.986, 8.969, 12.038], [1.689, 9.894, 7.103], [1.978, 3.761, 7.369], [0.54, 3.385, 10.591], [5.089, 5.44, 11.242], [3.549, 8.567, 5.823], [7.71, 10.076, 7.76], [3.66, 5.045, 11.887], [0.952, 4.968, 10.684], [2.926, 2.761, 8.238], [8.186, 3.61, 5.074], [1.425, 3.113, 5.984], [5.969, 9.423, 9.899], [7.216, 6.399, 14.98], [6.416, 7.361, 13.934], [4.814, 9.783, 11.005], [9.787, 10.049, 12.94], [7.413, 9.188, 12.163], [1.908, 9.091, 10.88], [9.304, 6.249, 5.33], [7.235, 2.443, 5.748], [7.643, 9.903, 6.149], [7.726, 0.898, 5.457], [8.697, 3.27, 9.553], [6.108, 3.116, 10.928], [0.268, 4.088, 5.413], [0.856, 7.983, 5.515], [8.535, 5.101, 22.498], [9.651, 8.754, 18.829], [1.99, 3.348, 22.122], [1.278, 3.121, 17.216], [8.532, 1.601, 22.494], [0.519, 10.349, 20.737], [9.905, 8.598, 21.024], [4.383, 1.478, 18.849], [8.955, 1.55, 14.565], [0.517, 3.35, 20.735], [0.207, 8.759, 16.961], [7.364, 7.311, 16.348], [9.653, 5.054, 18.895], [3.242, 10.356, 20.539], [4.414, 8.587, 18.858], [1.991, 10.349, 22.125], [1.991, 6.847, 22.118], [7.242, 6.848, 22.126], [9.994, 6.851, 16.912], [0.442, 4.86, 16.418], [4.657, 8.601, 21.021], [2.93, 10.331, 18.527], [3.285, 8.601, 22.491], [8.159, 10.398, 18.461], [8.432, 6.744, 18.321], [4.576, 6.71, 16.904], [7.238, 3.348, 22.123], [1.082, 8.961, 15.182], [8.234, 3.55, 18.354], [7.886, 3.394, 14.569], [0.842, 1.6, 22.551], [6.67, 10.314, 16.999], [3.285, 5.098, 22.489], [9.905, 1.599, 21.023], [2.242, 7.754, 14.062], [6.094, 8.602, 22.551], [5.767, 3.348, 20.733], [7.025, 2.066, 15.906], [9.678, 1.536, 18.748], [0.891, 3.954, 14.668], [5.713, 8.518, 17.219], [3.244, 6.85, 20.535], [4.159, 10.257, 16.924], [5.77, 6.85, 20.736], [4.652, 1.598, 21.023], [0.844, 5.102, 22.548], [9.158, 3.177, 12.481], [8.493, 10.349, 20.54], [7.24, 10.349, 22.123], [9.903, 5.099, 21.024], [8.535, 8.599, 22.496], [2.993, 3.452, 18.473], [0.844, 8.596, 22.549], [3.168, 6.786, 18.44], [5.417, 1.533, 17.054], [7.155, 5.184, 18.283], [1.726, 6.204, 15.29], [4.667, 3.452, 17.251], [1.909, 8.455, 18.118], [8.492, 6.849, 20.54], [0.52, 6.848, 20.729], [6.093, 5.099, 22.548], [7.108, 8.448, 18.615], [1.973, 5.306, 17.879], [4.656, 5.099, 21.019], [6.091, 1.598, 22.549], [3.238, 3.344, 20.536], [3.284, 1.6, 22.499], [4.191, 5.111, 19.024], [8.489, 3.352, 20.539], [9.063, 3.884, 16.485], [5.771, 10.35, 20.73], [6.769, 9.903, 14.546], [10.354, 1.368, 13.173], [3.889, 4.418, 15.092], [0.685, 1.639, 17.867], [1.428, 0.256, 17.005], [9.036, 5.853, 12.458], [6.472, 5.05, 15.523], [2.738, 0.118, 15.222], [4.213, 1.636, 15.148], [7.124, 1.784, 18.483], [2.372, 4.819, 14.27], [4.94, 5.004, 16.389], [1.64, 1.062, 13.893], [6.226, 3.169, 13.657], [3.506, 3.644, 12.743], [9.315, 7.535, 12.57], [1.954, 1.593, 19.06], [9.132, 10.174, 16.63], [7.837, 0.435, 15.506], [4.551, 3.047, 14.085], [3.646, 8.927, 14.712]]}, "run_times": ["melt and quench of 2 cells with the learned potential PET-MAD, 64 runs (165 atoms): 2,112 to 6,407 s each on 4 vCPUs (AMD EPYC, Intel Xeon).", "r²SCAN relaxation, 128 runs (165 atoms): 99 to 1,020 s each on 16 vCPUs (AMD EPYC, Intel Xeon).", "HSE06 single point, 3 runs (165 atoms): 383 to 416 s each on 16 vCPUs (AMD EPYC)."]}